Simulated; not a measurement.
{"formula": "Th2Co17", "space_group": "R-3m", "property": "relaxed structure and formation energy", "method": {"name": "r²SCAN", "program": "our DFT code", "known_error": "On magnetic metals in our tests, it missed measured formation enthalpies by 0.08 eV per atom and volumes by 2% on average. Its competing phases and elements may have used any of our builds. Put on one zero, their energies agreed within 0.13 meV per atom in nine of ten, but about one magnetic run in fifty ended in another state."}, "notes": ["A learned potential took the relaxation's first steps, and DFT finished it. No distortion of lower symmetry was looked for, except any that an order of spins or orbitals brings, so the crystal may be unstable against one.", "The values with spin–orbit coupling rest on a further run, with no atom moved and the spins started along c. All the others leave it out. In our tests on ThN and ThTe, the coupling raised the formation energy by 0.01 eV per atom in our DFT code, but by 0.06 and 0.03 in VASP.", "The hull is built from a list of measured and predicted phases of these elements, in the same method. Most of those were relaxed by a learned potential and then loosely by DFT, which in a few left the potential's cell as it was.", "In our tests the cohesive energies of 22 transition metals missed by 0.4 eV per atom on average, and a compound carries its elements' errors in proportion.", "In our tests the cohesive energies of Th to Cm missed by up to 1 eV per atom.", "The states at the Fermi level are averaged over about 0.1 eV.", "A label such as Co1 counts that element's sites, in the structure's order.", "The formation energy is relative to fcc Th and ferromagnetic fcc Co (lower in r²SCAN than its usual form).", "r²SCAN puts the magnetic metals Cr, Fe and Co too low in energy beside many of their compounds, so one that has been made can seem unstable, most of all where that element is among its competing phases. In our tests, the formation energies of CoSb, Co₂P, Zr₂Co, HfCo₂, FeGe, FeSi and Cr₃Si lay about 0.1 to 0.2 eV per atom above measured ones, but those of Pt's alloys with Cr or Fe (CrPt₃, FePt, FePt₃ and Fe₃Pt) lay about as far below.", "Thorium has no stable isotope, so this crystal is radioactive.", "r²SCAN can give a metal moments that are too large, or that the real one lacks, and can choose the wrong order."], "structure": {"cell": {"a": 8.338, "c": 12.183}, "sites": [["Th", "6c", 0, 0, 0.3431], ["Co", "6c", 0, 0, 0.095], ["Co", "9d", 0.5, 0, 0.5], ["Co", "18f", 0.2813, 0, 0], ["Co", "18h", 0.1648, 0.8352, 0.1787]], "relaxed_in": "r²SCAN", "before_relaxation": {"source": "a calculated one from the Materials Project", "space_group": "R-3m", "cell": {"a": 8.334, "c": 12.147}, "sites": [["Th", "6c", 0, 0, 0.3442], ["Co", "6c", 0, 0, 0.0954], ["Co", "9d", 0.5, 0, 0.5], ["Co", "18f", 0.2806, 0, 0], ["Co", "18h", 0.1643, 0.8357, 0.1801]]}}, "values": {"formation_energy_eV_per_atom": -0.056, "energy_above_hull_meV_per_atom": 0, "cohesive_energy_eV_per_atom": 4.91, "band_gap_eV": 0.0, "states_at_fermi_level_per_eV_per_atom": 1.02, "unenhanced_sommerfeld_coefficient_mJ_per_K2_per_mol_of_atoms": 2.4, "density_g_per_cm3": 9.96, "volume_Å3_per_atom": 12.87, "magnetic_order": "ferromagnetic", "kind_of_order_is_decided_in_this_method": true, "net_moment_μB_per_formula_unit": 26.54, "formation_energy_with_spin_orbit_eV_per_atom": -0.064, "band_gap_with_spin_orbit_eV": 0.0, "states_at_fermi_level_with_spin_orbit_per_eV_per_atom": 1.0, "dimensions_of_bonding": 3, "is_polar": false, "nearest_neighbours_Å": {"Co–Co": 2.31, "Th–Co": 3.01}, "neighbours": {"Th": "19 Co at 3.01 to 3.23 Å and 1 Th at 3.82 Å", "Co1": "13 Co at 2.31 to 2.62 Å and 1 Th at 3.02 Å", "Co2": "10 Co (4 at 2.37, 4 at 2.40 and 2 at 2.56 Å) and 2 Th at 3.23 Å [icosahedron]", "Co3": "10 Co at 2.35 to 2.62 Å and 2 Th at 3.02 Å [distorted icosahedron]", "Co4": "9 Co at 2.40 to 2.62 Å and 3 Th (1 at 3.01, 1 at 3.11 and 1 at 3.19 Å) [distorted icosahedron]"}, "lowest_mixture_of_other_formulas": [{"formula": "ThCo13", "space_group": "Fm-3c", "share_of_atoms": 0.921, "formation_energy_eV_per_atom": -0.04, "structure_is_by_analogy": true}, {"formula": "ThCo", "space_group": "Cmcm", "share_of_atoms": 0.079, "formation_energy_eV_per_atom": -0.168, "structure_is_from": "the Materials Project"}], "energy_above_that_mixture_meV_per_atom": -5}, "measured": ["Measured: saturation moment per atom 1.27 μB (Th2Zn17 type, 0 K)."], "notes_on_the_results": {"notes": ["Another structure of this formula, one built by analogy in space group P6_3/mmc, lies 3 meV per atom above the crystal, which counts as a tie, and has nearly the same volume.", "The relaxed crystal is itself among the listed phases, one from the Materials Project, and the Materials Project or the COD lists a sample in its space group."]}, "run_times": {"relaxation_and_ground_state": ["Our DFT code, r²SCAN single point, 2 runs (19 atoms): 23 s (50 k-points, spin-polarised) and 32 s (200 k-points, light settings) on 4 vCPUs (AMD EPYC).", "Our DFT code, r²SCAN single point, 17 runs (spin-polarised): from 14 s to 3.8 min (both of those: 19 atoms, 200 k-points, light settings) on 16 vCPUs, summing to 12 min.", "Our DFT code, r²SCAN relaxation, 4 runs (19 atoms, spin-polarised): from 14 s (175 k-points, 2 steps) to 54 s (400 k-points, 5 steps) on 16 vCPUs (AMD EPYC), summing to 2.4 min.", "Our DFT code, r²SCAN single point with band energies (19 atoms, 400 k-points, bands at 110 k-points, spin-polarised): 36 s on 16 vCPUs (AMD EPYC).", "Our DFT code, r²SCAN single point with density of states (19 atoms, 108 k-points, 864-point k-mesh for the density of states, spin-polarised): 27 s on 16 vCPUs (AMD EPYC).", "Our DFT code, r²SCAN+SOC single point with density of states (19 atoms, 108 k-points, 864-point k-mesh for the density of states): 96 s on 16 vCPUs (AMD EPYC).", "Together these used 4.7 vCPU-hours."]}}